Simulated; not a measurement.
{"formula": "K4SnO4", "space_group": "P-1", "property": "surface energy and band edges", "of": {"face": "(-1 1 3)", "termination": "O (out of K3SnO3), with K at 0.12 Å, O at 1.70 Å, K3SnO2 (out of K3SnO3) at 2.05 Å and K3SnO3 at 2.44 Å beneath it as cut"}, "method": {"name": "r²SCAN on a slab", "program": "dft"}, "notes": ["The cut isn't flat, but goes round some atoms.", "The cut breaks 18.0 K–O (2.61 to 3.47 Å) bonds per nm², for the two new faces together.", "The slab is bare and stoichiometric. A learned potential (PET-OMat) chose its cut and starting positions, from which r²SCAN relaxed it, with its middle held.", "The values leave out spin–orbit coupling.", "The remaining notes are on the crystal's structure and ground state.", "The gap in r²SCAN is typically 20 to 30% too narrow, by our tests."], "caution": "Some of these results are doubtful; see the notes after them.", "values": {"surface_energy_J_per_m2": null, "ionisation_energy_eV": null, "electron_affinity_eV": null}, "structure": {"cell": {"a": 6.502, "b": 6.516, "c": 9.736, "alpha": 71.77, "beta": 79.76, "gamma": 67.15}, "sites": [["K", "2i", 0.2224, 0.4604, 0.1157], ["K", "2i", 0.2417, 0.2622, 0.5258], ["K", "2i", 0.2573, 0.9129, 0.3314], ["K", "2i", 0.2746, 0.0112, 0.9409], ["Sn", "2i", 0.2785, 0.6549, 0.7467], ["O", "2i", 0.0327, 0.7964, 0.8787], ["O", "2i", 0.1324, 0.66, 0.585], ["O", "2i", 0.4641, 0.3419, 0.8544], ["O", "2i", 0.4679, 0.8468, 0.6921]], "relaxed_in": "r²SCAN", "starting_structure": "a measured one from the Crystallography Open Database", "slab": {"atoms": 144, "thickness_A": 19.9, "surface_cell": {"a": 10.85, "b": 13.57, "gamma": 101.0}}}, "ground_state": {"method": "r²SCAN", "program": "dft", "energy_above_hull_meV_per_atom": 0, "magnetic_order": "none"}, "notes_on_the_results": {"notes": ["More than 3.5 Å below the face, neighbouring atoms move 0.5 Å against each other as the slab relaxes, so it may no longer be a piece of this crystal. So its figures are unreliable, and none is given as a value."], "on_the_method": {"known_error": "None applies, since it gives no value."}}, "run_times": {"this_property": ["The learned potential PET-OMat, first guess at the structure, which DFT may not use (18 atoms): 11 s on 4 vCPUs (AMD EPYC).", "The learned potential PET-OMat, screening and relaxations of candidate slabs, 3 runs (at most 128 atoms): from 2.1 min (1 face) to 10 min (20 faces) on 16 vCPUs, summing to 15 min.", "r²SCAN relaxation in a fixed cell (54 atoms, 6 k-points, cell with vacuum, 6 steps): 4 s on one H100 GPU.", "r²SCAN single point, 3 runs: from 16 s (18 atoms, 40 k-points) to 64 s (54 atoms, 8 k-points, cell with vacuum) on 4 vCPUs (Intel Xeon), summing to 2.3 min.", "r²SCAN relaxation in a fixed cell, 7 runs (cell with vacuum): from 56 s (72 atoms, 6 k-points, 4 steps) to 8.4 min (144 atoms, 4 k-points, 13 steps) on 16 vCPUs, summing to 25 min.", "r²SCAN single point, 10 runs: from 11 s (54 atoms, 4 k-points, cell with vacuum) to 4.1 min (144 atoms, 9 k-points, cell with vacuum) on 16 vCPUs, summing to 17 min.", "r²SCAN single point (18 atoms, 40 k-points): 19 s on 4 vCPUs (Intel Xeon).", "r²SCAN single point with band energies, 4 runs (cell with vacuum): from 46 s (72 atoms, 8 k-points, bands at 17 k-points) to 6.5 min (144 atoms, 9 k-points, bands at 14 k-points) on 16 vCPUs, summing to 18 min.", "r²SCAN single point with band energies, 2 runs (18 atoms, bands at 1 k-point): 13 s (24 k-points) and 16 s (32 k-points) on 4 vCPUs (Intel Xeon).", "HSE06 single point with band energies (18 atoms, 32 k-points, bands at 1 k-point): 25 s on 16 vCPUs (Intel Xeon).", "HSE06 single point, 2 runs (4 k-points, cell with vacuum): 99 s (54 atoms) and 12 min (90 atoms) on 16 vCPUs (Intel Xeon).", "Together these used 24 vCPU-hours and 4 s of an H100.", "These runs were for 4 cuts of its faces together."]}}